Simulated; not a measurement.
{"material": "amorphous SiO₂/largely crystalline HfO₂ with an oxide layer of Pb", "family": "dipole layers between amorphous silica and largely crystalline hafnia", "design": {"dopant": "Pb", "codopant": null, "share": 50}, "added_cations_1e14_per_cm2": {"Pb": 7.26}, "method": "Learned potentials made this structure. NEP89 quenched the two films, and PET-MAD relaxed them, and then, with every mass set to 25 u, melted the middle of the stack at 5000 K, held it at 3200 K for 4.5 ps, cooled it to 1400 K in 9 ps and then to 100 K, and relaxed it. r²SCAN at 500 eV (PAW, Γ point, dipole correction) then relaxed it for up to 12 steps, towards 0.12 eV/Å. Atoms tagged 0 stayed where the potentials put them, and those tagged 2 moved as one body. The undoped stacks' and crystalline oxides' values were calculated beforehand in the DFT code, with the same PAW files. A threshold shift is the vacuum step of a blank, which is the same stack with a layer of HfO₂, less this stack's.", "check_against_measurements": "This method missed its check: for six elements, differences between mean shifts were 0.32 V off, where 0.25 was allowed and predicting no change gives 0.44. That supports a large change's direction, and not its size. The other quantities are unchecked. No measured shift was compared for Pb.", "limits": "There is no silicon channel, gate metal or fixed charge, and the layer was put at the interface by hand. The potentials have no explicit long-range electrostatics. PET-MAD's energies favour large dipoles more than r²SCAN's do, so it probably exaggerates differences between layers. The slab's free faces can set its gap. The melt's height is fixed by an assumed volume for each oxide, which the added thickness mostly repeats.", "note": "This is one small glass. Its step scatters from glass to glass by 0.6 to 1.2 V, depending on the layer, so only the mean of many is a prediction. A state's shares are as the DFT code divides it among the atoms, and another division would give other shares.", "zero_of_the_shifts": "The blank only adds HfO₂ to HfO₂, which should shift nothing, yet its vacuum step lies 0.26 ± 0.05 V from that of the stack with no layer, for an unknown cause. So the zero of these shifts is unsure by about that much, and those from the blank were mostly more negative than the measured ones.", "threshold_shift_of_all_cells_V": {"mean": -0.876, "standard_error": 0.071, "cells": 128, "mean_from_the_stack_with_no_layer": -0.611}, "r2SCAN": {"vacuum_step_hafnia_less_silica_eV": -1.565, "slab_gap_eV": 3.269, "highest_filled_state_shares": {"Si": 0.01, "O": 0.74, "Hf": 0.04, "Pb": 0.22}, "lowest_empty_state_shares": {"Si": 0.0, "O": 0.46, "Hf": 0.53, "Pb": 0.01}, "threshold_shift_V": -0.837, "largest_force_left_eV_per_angstrom": 0.08, "dopants": {"Pb": {"effective_coordination_number": 3.46, "oxygen_bond_angstrom": 2.35, "share_of_its_oxygens_on_Si": 0.32, "share_of_its_oxygens_on_Hf": 0.77}}, "Si_O_Si_bridges": 43, "oxygens_on_one_Si": 10, "O_O_bonds": 0}, "structure_from_the_learned_potentials": {"cell_angstrom": [10.5, 10.5, 30.0], "elements": "Si O O O O O Si Si Si O O Si O O O O Si O Si O O Si Si O O O Si O O Si O O Si Si O Si O Si O O Si Si Si O O O O O Si O O O O O O O O O Si O O O Si O Si O Si O O O Si O Hf Hf Hf O O O O O O O O O O O O Hf Hf Hf O O Hf Hf Hf O Hf Hf O Hf Hf O O O O O Hf O O O Hf Hf O Hf O O O Hf O Hf O O O O O O O O Hf O O O O O O Hf Hf Hf O Hf O O O O O O O Pb O Pb Pb Pb O Pb O Pb Pb O O Pb", "tags": "1110001011101001010110000001010001111000110010010101001010110110100101012222112221122111111211222121212111221111211122122111122222122121222111221111111111111111", "positions_angstrom": [[8.345, 5.431, 11.647], [8.935, 5.318, 10.082], [4.184, 0.269, 9.837], [1.648, 9.165, 5.802], [3.771, 7.743, 5.424], [7.476, 1.032, 6.065], [3.902, 2.289, 12.843], [8.667, 5.42, 8.478], [6.243, 6.729, 12.98], [0.295, 1.074, 18.228], [5.435, 10.1, 12.014], [5.131, 8.196, 6.211], [10.457, 1.193, 12.588], [7.151, 5.95, 8.358], [3.136, 3.356, 7.367], [8.473, 3.978, 12.299], [9.757, 3.975, 6.455], [6.805, 5.965, 11.644], [4.71, 3.02, 7.339], [5.574, 2.034, 12.803], [2.041, 4.194, 9.663], [0.182, 9.459, 6.418], [2.316, 7.725, 6.12], [6.136, 0.165, 8.087], [9.752, 8.157, 6.08], [8.655, 4.036, 7.644], [6.038, 0.501, 6.527], [3.194, 1.012, 12.092], [9.465, 2.635, 5.65], [2.307, 4.465, 11.322], [4.958, 1.707, 6.401], [1.26, 6.576, 5.701], [10.224, 6.617, 6.265], [3.92, 10.258, 11.383], [3.294, 2.173, 14.339], [6.436, 0.902, 11.94], [6.298, 5.801, 14.276], [5.891, 5.716, 7.369], [1.317, 1.88, 8.668], [0.708, 3.971, 7.172], [5.457, 1.141, 9.252], [3.535, 7.382, 11.585], [0.189, 0.71, 8.827], [9.818, 6.382, 7.837], [9.568, 9.074, 12.242], [0.458, 9.828, 7.994], [9.933, 0.17, 5.702], [6.553, 1.367, 10.4], [9.016, 1.282, 6.418], [3.594, 3.623, 11.94], [6.062, 6.858, 6.195], [10.107, 0.249, 10.282], [9.345, 1.273, 8.039], [4.539, 5.926, 8.26], [3.982, 7.602, 10.067], [2.402, 7.455, 7.73], [9.421, 8.093, 14.678], [9.585, 5.311, 5.527], [0.77, 2.558, 17.738], [2.578, 6.081, 11.57], [4.741, 8.423, 7.782], [7.232, 8.039, 13.186], [9.535, 0.121, 11.851], [5.104, 2.772, 8.883], [8.881, 7.933, 13.188], [5.697, 9.625, 5.704], [1.774, 3.389, 8.238], [1.019, 4.003, 12.131], [5.662, 4.224, 6.769], [4.718, 7.209, 12.656], [3.788, 7.325, 8.537], [9.239, 6.53, 12.451], [4.399, 4.63, 24.136], [7.899, 9.883, 24.155], [6.149, 1.966, 23.04], [7.899, 0.851, 22.762], [2.695, 7.282, 21.031], [8.582, 9.288, 17.286], [6.15, 8.588, 24.524], [4.4, 3.377, 22.552], [7.902, 8.632, 22.569], [6.094, 7.319, 20.924], [0.962, 6.012, 19.393], [6.147, 5.778, 24.569], [6.146, 0.532, 24.576], [4.654, 9.792, 19.463], [2.053, 9.603, 19.57], [4.314, 6.273, 20.319], [3.587, 9.096, 17.894], [10.343, 8.62, 16.376], [5.894, 1.603, 20.906], [4.399, 0.85, 22.754], [7.702, 5.766, 20.527], [0.931, 8.061, 20.254], [4.398, 9.884, 24.151], [0.898, 0.851, 22.755], [0.899, 4.632, 24.142], [5.712, 9.969, 20.927], [4.401, 8.63, 22.568], [9.186, 5.264, 17.718], [7.897, 4.63, 24.14], [2.026, 8.22, 16.634], [2.649, 0.534, 24.572], [3.302, 0.263, 16.803], [0.023, 8.219, 18.456], [7.601, 4.815, 16.752], [2.65, 7.22, 23.049], [9.645, 3.338, 24.515], [3.05, 4.618, 20.517], [7.98, 0.604, 12.293], [4.308, 2.959, 20.306], [0.93, 0.757, 20.11], [9.652, 8.591, 24.525], [4.081, 2.225, 16.476], [1.265, 3.102, 19.209], [9.869, 1.933, 20.926], [7.899, 6.106, 22.756], [9.648, 1.969, 23.044], [5.863, 4.748, 20.269], [9.65, 7.221, 23.05], [2.651, 5.779, 24.57], [4.912, 3.954, 15.859], [0.616, 10.272, 15.41], [9.447, 7.191, 20.924], [2.707, 1.786, 20.929], [2.65, 3.339, 24.507], [0.894, 3.378, 22.558], [9.65, 0.534, 24.576], [2.649, 1.967, 23.038], [7.898, 3.378, 22.555], [5.101, 8.716, 16.697], [9.649, 5.779, 24.57], [0.9, 6.103, 22.756], [10.308, 6.433, 16.616], [0.899, 8.629, 22.568], [8.7, 8.68, 19.201], [0.899, 9.885, 24.151], [6.15, 7.221, 23.048], [6.148, 3.336, 24.509], [0.898, 4.43, 20.523], [5.867, 1.4, 16.058], [9.185, 4.562, 19.869], [4.4, 6.103, 22.751], [2.649, 8.591, 24.522], [10.107, 9.742, 20.412], [7.393, 10.038, 19.936], [10.028, 3.477, 17.269], [9.944, 3.009, 11.007], [7.944, 6.739, 18.81], [5.673, 6.017, 16.465], [2.025, 5.978, 17.212], [8.073, 1.871, 19.604], [3.835, 7.025, 18.598], [0.664, 2.025, 14.568], [3.016, 8.951, 11.802], [6.91, 3.372, 14.944], [2.709, 9.705, 14.887], [4.34, 2.644, 18.442], [1.969, 2.692, 16.694], [6.716, 9.851, 15.731]]}, "structure_after_r2SCAN": {"cell_angstrom": [10.5, 10.5, 30.0], "elements": "Si O O O O O Si Si Si O O Si O O O O Si O Si O O Si Si O O O Si O O Si O O Si Si O Si O Si O O Si Si Si O O O O O Si O O O O O O O O O Si O O O Si O Si O Si O O O Si O Hf Hf Hf O O O O O O O O O O O O Hf Hf Hf O O Hf Hf Hf O Hf Hf O Hf Hf O O O O O Hf O O O Hf Hf O Hf O O O Hf O Hf O O O O O O O O Hf O O O O O O Hf Hf Hf O Hf O O O O O O O Pb O Pb Pb Pb O Pb O Pb Pb O O Pb", "tags": "1110001011101001010110000001010001111000110010010101001010110110100101012222112221122111111211222121212111221111211122122111122222122121222111221111111111111111", "positions_angstrom": [[8.446, 5.579, 11.646], [8.989, 5.398, 10.076], [4.212, 0.31, 9.865], [1.648, 9.165, 5.802], [3.771, 7.743, 5.424], [7.476, 1.032, 6.065], [4.046, 2.442, 12.78], [8.667, 5.42, 8.478], [6.373, 6.948, 12.896], [0.506, 1.671, 18.18], [5.492, 10.191, 12.04], [5.131, 8.196, 6.211], [10.488, 1.367, 12.587], [7.151, 5.95, 8.358], [3.136, 3.356, 7.367], [8.585, 4.142, 12.331], [9.757, 3.975, 6.455], [6.918, 6.134, 11.59], [4.71, 3.02, 7.339], [5.696, 2.147, 12.749], [2.048, 4.234, 9.648], [0.182, 9.459, 6.418], [2.316, 7.725, 6.12], [6.136, 0.165, 8.087], [9.752, 8.157, 6.08], [8.655, 4.036, 7.644], [6.038, 0.501, 6.527], [3.29, 1.128, 12.128], [9.465, 2.635, 5.65], [2.396, 4.53, 11.287], [4.958, 1.707, 6.401], [1.26, 6.576, 5.701], [10.224, 6.617, 6.265], [3.975, 10.344, 11.422], [3.463, 2.466, 14.281], [6.516, 0.971, 11.918], [6.518, 6.074, 14.22], [5.891, 5.716, 7.369], [1.317, 1.88, 8.668], [0.708, 3.971, 7.172], [5.485, 1.155, 9.249], [3.583, 7.463, 11.586], [0.189, 0.71, 8.827], [9.818, 6.382, 7.837], [9.739, 9.2, 12.229], [0.458, 9.828, 7.994], [9.933, 0.17, 5.702], [6.613, 1.38, 10.364], [9.016, 1.282, 6.418], [3.738, 3.723, 11.811], [6.062, 6.858, 6.195], [10.151, 0.339, 10.3], [9.345, 1.273, 8.039], [4.539, 5.926, 8.26], [3.978, 7.647, 10.056], [2.402, 7.455, 7.73], [9.493, 8.373, 14.673], [9.585, 5.311, 5.527], [0.956, 3.141, 17.627], [2.634, 6.146, 11.592], [4.741, 8.423, 7.782], [7.346, 8.265, 13.073], [9.617, 0.243, 11.872], [5.104, 2.772, 8.883], [8.989, 8.112, 13.182], [5.697, 9.625, 5.704], [1.774, 3.389, 8.238], [1.164, 4.012, 12.154], [5.662, 4.224, 6.769], [4.812, 7.318, 12.611], [3.788, 7.325, 8.537], [9.33, 6.68, 12.471], [4.668, 5.324, 24.062], [8.168, 10.576, 24.08], [6.418, 2.66, 22.966], [8.168, 1.544, 22.688], [2.968, 7.951, 20.964], [8.792, 9.813, 17.166], [6.419, 9.282, 24.45], [4.669, 4.071, 22.478], [8.171, 9.326, 22.495], [6.365, 7.981, 20.857], [1.208, 6.639, 19.404], [6.416, 6.471, 24.495], [6.414, 1.225, 24.502], [4.916, 10.395, 19.394], [2.308, 10.22, 19.502], [4.578, 6.916, 20.277], [3.825, 9.628, 17.853], [10.523, 9.063, 16.289], [6.158, 2.273, 20.82], [4.668, 1.544, 22.68], [7.96, 6.414, 20.469], [1.174, 8.679, 20.182], [4.667, 10.578, 24.077], [1.167, 1.545, 22.681], [1.168, 5.325, 24.068], [6.001, 10.634, 20.83], [4.67, 9.323, 22.494], [9.325, 5.79, 17.654], [8.166, 5.324, 24.066], [2.258, 8.688, 16.614], [2.918, 1.228, 24.498], [3.435, 0.752, 16.745], [0.259, 8.831, 18.379], [7.716, 5.326, 16.732], [2.919, 7.914, 22.975], [9.914, 4.032, 24.441], [3.311, 5.256, 20.442], [8.051, 0.671, 12.277], [4.588, 3.609, 20.209], [1.201, 1.372, 20.034], [9.921, 9.284, 24.451], [4.243, 2.68, 16.42], [1.516, 3.762, 19.038], [10.18, 2.639, 20.846], [8.168, 6.799, 22.682], [9.917, 2.662, 22.97], [6.101, 5.395, 20.194], [9.919, 7.915, 22.976], [2.92, 6.472, 24.495], [5.09, 4.37, 15.749], [0.821, 10.633, 15.278], [9.684, 7.843, 20.847], [2.946, 2.486, 20.855], [2.919, 4.032, 24.433], [1.163, 4.072, 22.484], [9.919, 1.227, 24.502], [2.918, 2.661, 22.964], [8.167, 4.072, 22.48], [5.321, 9.256, 16.636], [9.918, 6.472, 24.496], [1.169, 6.797, 22.682], [10.538, 6.915, 16.613], [1.168, 9.322, 22.494], [8.942, 9.3, 19.105], [1.168, 10.579, 24.076], [6.418, 7.914, 22.974], [6.416, 4.03, 24.435], [1.21, 5.004, 20.448], [6.027, 1.825, 16.08], [9.376, 5.167, 19.766], [4.669, 6.797, 22.677], [2.918, 9.284, 24.448], [10.361, 10.383, 20.33], [7.656, 10.691, 19.82], [10.159, 4.002, 17.202], [10.011, 3.108, 11.016], [8.185, 7.349, 18.734], [5.776, 6.438, 16.334], [2.249, 6.483, 17.191], [8.397, 2.556, 19.499], [4.077, 7.595, 18.546], [0.872, 2.409, 14.441], [3.071, 9.033, 11.818], [7.126, 3.767, 14.942], [2.953, 10.092, 14.85], [4.506, 3.222, 18.362], [2.124, 3.217, 16.546], [6.912, 10.341, 15.615]]}, "run_times": ["melt and quench of 2 cells with the learned potential PET-MAD, 64 runs (160 atoms): 1,930 to 5,071 s each on 4 vCPUs (AMD EPYC, Intel Xeon).", "r²SCAN relaxation, 128 runs (160 atoms): 90 to 915 s each on 16 vCPUs (AMD EPYC, Intel Xeon).", "HSE06 single point, 4 runs (160 atoms): 415 to 471 s each on 16 vCPUs (AMD EPYC)."]}